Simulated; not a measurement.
{"formula": "HoPdIn", "space_group": "P-62m", "property": "orbital make-up of the electronic states", "method": {"name": "r²SCAN, with Löwdin's projections of the states", "program": "our DFT code", "known_error": "In our tests on 61 crystals, our DFT code and VASP agreed within 0.05 eV on a centre and 1 point on a share nine times in ten, but another choice of orbitals often changes a share by 10 to 60% of itself, and typically moves a centre by 0.1 eV, or by 0.3 for an early metal's d and 0.7 for a metal's p."}, "notes": ["Our DFT code projects the states on free atoms' orbitals, made orthogonal by Löwdin's method, and our own script averages over energy, so counts and shares are approximate.", "A shell's centre is the mean energy of the middle 80% of its filled states, over all its element's atoms, and its marks are the means around their 10% and 90% points. Its count includes its share of the bonds, so a formally empty shell has one too.", "Energies are from the Fermi level, and states are counted down to −12 eV, or −17 for Ho 5d, In 5s and In 5p. A shell may have gaps between its marks, so its centre is a mean and needn't be a level. Weight in a distant band can pull a mark far out, and the centre too.", "Densities of states are of both spins, and are converged to about 5%, except beside narrow peaks and in dips. Those at the Fermi level are averaged over about 0.1 eV, so beside a steep edge they take in its tail.", "The rest of the states lies in shells that aren't named, such as most elements' outer s, or in no orbital, as between the atoms. Most metals' empty p shells aren't projected on, so their neighbours' counts and shares take in part of that weight.", "The d shell of Ho is wide enough to take in part of the neighbours' states, so its weight in the filled states and at the Fermi level can be too high.", "These states are calculated without spin–orbit coupling, which would split In 5p.", "The remaining notes are on the crystal's structure and ground state.", "Ho is calculated as trivalent, with its 4f electrons held in the core, so their moment and levels are left out. Its PAW file is pslibrary's, regenerated with an added f projector that was set by agreement with VASP."], "caution": "The crystal's structure or ground state is in some doubt; see the notes after the results.", "values": {"filled_shells": {"Ho 5d": {"electrons_per_atom": 2.0, "centre_eV": -2.33, "lower_mark_eV": -5.5, "upper_mark_eV": -0.2}, "Pd 4d": {"electrons_per_atom": 9.3, "centre_eV": -3.38, "lower_mark_eV": -4.2, "upper_mark_eV": -2.4}, "In 5s": {"electrons_per_atom": 1.1, "centre_eV": -5.86, "lower_mark_eV": -7.7, "upper_mark_eV": -1.8}, "In 5p": {"electrons_per_atom": 2.3, "centre_eV": -2.4, "lower_mark_eV": -5.4, "upper_mark_eV": -0.3}}, "states_at_the_fermi_level_per_eV_per_atom": 0.75, "mean_states_per_eV_per_atom_in_ranges_from_the_fermi_level": {"−1.5 to 0 eV": 0.51, "−0.3 to 0 eV": 0.68, "0 to 0.3 eV": 0.56, "0 to 1.5 eV": 0.4}, "shares_at_the_fermi_level_percent": {"Ho 5d": 47, "In 5p": 35, "Pd 4d": 8, "In 5s": 1, "the rest": 10}, "states_at_the_fermi_level_per_eV_per_atom_of_its_element": {"Ho 5d": 1.05, "Pd 4d": 0.18, "In 5s": 0.028, "In 5p": 0.78}}, "structure": {"cell": {"a": 7.667, "c": 3.776}, "sites": [["Ho", "3f", 0.4072, 0, 0], ["Pd", "1a", 0, 0, 0], ["Pd", "2d", "1/3", "2/3", 0.5], ["In", "3g", 0.7393, 0, 0.5]], "relaxed_in": "r²SCAN", "starting_structure": "a calculated one from the Materials Project"}, "ground_state": {"method": "r²SCAN", "program": "our DFT code", "energy_above_hull_meV_per_atom": 0, "magnetic_order_without_4f_moments": "none"}, "notes_on_the_results": {"notes": ["Within 1.5 eV of the Fermi level the density of states, per eV and atom and averaged over about 0.1 eV, is highest (0.75) at the Fermi level. It stays above half of that from −1.33 to +0.47 eV. Within 1.5 eV of the Fermi level it is lowest (0.23) at the lower end of that range.", "The remaining notes are on the crystal's structure and ground state.", "Learned potentials relaxed some other structures of this formula and put them higher, and DFT didn't calculate them, so one may still be lower."]}, "run_times": {"this_property": ["Our DFT code, r²SCAN single point with density of states (9 atoms, 360 k-points, 1,700-point k-mesh for the density of states): 32 s on 16 vCPUs (Intel Xeon)."]}}